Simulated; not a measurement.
{"formula": "PtO", "space_group": "P4_2/mmc", "property": "phonon-limited electrical resistivity", "method": {"name": "An attempt at harmonic phonons and their coupling to the electrons by linear response in r²SCAN, without spin–orbit coupling, and then at the Boltzmann equation, whose result our own script scales to the converged plasma energy", "program": "dft"}, "notes": ["The DFT code relaxed the crystal again in r²SCAN, where its volume is the same. Linear response gave its harmonic phonons and their coupling to the electrons, on a mesh that stands for a supercell 12 Å wide. The electrons' smearing of 0.4 eV, with which the phonons were calculated, can hide a weak charge-density wave. For the sums over the Fermi surface, the phonons and their coupling were interpolated onto a much denser mesh.", "Spin–orbit coupling is left out, which may matter with Pt."], "caution": "Some of these results are doubtful; see the notes after them.", "values": {"resistivity_300K_microohm_cm": null}, "structure": {"cell": {"a": 3.125, "c": 5.276}, "sites": [["Pt", "2c", 0, 0.5, 0], ["O", "2e", 0, 0, 0.25]], "relaxed_in": "r²SCAN", "starting_structure": "a calculated one from the Materials Project"}, "ground_state": {"method": "r²SCAN", "program": "dft", "energy_above_hull_meV_per_atom": 106, "magnetic_order": "none"}, "notes_on_the_results": {"notes": ["No value is given. It is a semimetal or a poor metal, with a plasma energy of 0.9 eV in r²SCAN, whose few carriers depend too much on the functional and the mesh.", "The run's numbers follow all the same. They may be far off.", "By the Boltzmann equation, phonons give a perfect crystal 45.5 μΩ cm at 300 K, as the inverse of its mean conductivity. It is 36.1 in the plane of a and b, and 95.1 along c.", "Carriers, in r²SCAN: a plasma energy of 0.85 eV, 0.10 states per eV per atom at the Fermi level, and a root mean square speed of 0.19 × 10⁶ m/s. The plasma energy is a root mean square over directions. It is 0.968 in the plane of a and b, and 0.556 along c. The density of states is averaged over much less than 0.1 eV, and a mean over that range differs from it.", "Scattering: λ = 0.03, and λ_tr = 0.03 with each collision counted by how much it turns the current. Half of λ_tr comes from phonons under 7.3 meV. The lifetime, by Drude's formula, is 148 fs.", "In μΩ cm, the resistivity is 1207 λ_tr over the square of the plasma energy in eV, times 0.90 for how fully 300 K excites the phonons, and times 0.98 for the rest: the current favours the states that scatter least, and the bands change within kT of the Fermi level. With only the temperature and the phonons' excitation changed, as in Ziman's formula, it rises by 0.388% per K at 300 K, and falls to 8.89 μΩ cm at 77 K, where that formula errs high. Half of the resistivity at 77 K comes from phonons under 4.7 meV.", "The mean free path, weighted by the current, is 31.9 nm. A square wire 8 nm wide along a, the best of three directions at right angles, would have 111 μΩ cm, if its walls scatter every electron diffusely. Wires in other directions may differ: in our two tests on cubic metals, they gave up to 7% more in NiAl, and about twice as much in ReO₃.", "By Drude's formula, the resistivity is scaled from the plasma energy on the Fermi surface's mesh to the converged one. The mean free path isn't scaled, and its change with the mesh isn't given. With an eighth of the points on the mesh for the Fermi surface, the resistivity comes out 10% lower, and changes by up to 13% along single directions, and the wire's differs by 4%. That is usually mostly the coarser mesh's own error, and no error bar. The density of states on the mesh for the Fermi surface is 8% below the converged one, so λ is probably about as much too low. The figure that is given for the states at the Fermi level is the converged one, and not the mesh's. The phonons' own mesh wasn't refined. Correcting the interpolated phonons on a finer mesh of k-points moves λ by an estimated 18%, so it is rougher than usual.", "The remaining notes are on the crystal's structure and ground state.", "The ground state's bands, in r²SCAN, touch or overlap only slightly, and that functional can close a real gap.", "Spin–orbit coupling takes the ground state's density of states at the Fermi level from 0.12 to 0.10 per eV per atom."], "on_the_method": {"known_error": "In our tests it gave 0.35 to 1.6 times the measured resistivities of 37 compounds, and typically 0.85 times. Those runs had passed the checks that this one failed."}}, "run_times": {"this_property": ["r²SCAN single point (4 atoms, 150 k-points): 4 s on 4 vCPUs (AMD EPYC).", "r²SCAN relaxation (4 atoms, 720 k-points, 4 steps): 5 s on 4 vCPUs (Intel Xeon).", "r²SCAN relaxation (4 atoms, 4,050 k-points, 4 steps): 8 s on 16 vCPUs (AMD EPYC).", "r²SCAN DFPT electron–phonon coupling with its ground state, Boltzmann resistivity and Eliashberg equations (4 atoms, 864 k-points, 32-point q-mesh, 10,976-point fine k- and q-mesh): 9.8 min on 16 vCPUs (Intel Xeon).", "Together these used 2.7 vCPU-hours."]}}